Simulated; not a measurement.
{"formula": "CaO2", "space_group": "C2/c", "property": "point defect", "of": {"defect": "S on O's site"}, "method": {"name": "r²SCAN supercell at one k-point, searched from several starting structures in PBEsol, corrected for its size, and set against HSE06's band edges", "program": "VASP 6.6.1, with our DFT code for the band edges and the permittivity, and pydefect 0.10.1 for the correction", "known_error": "This sort of defect wasn't checked systematically, but donors' levels deeper than 0.1 eV were 0.4 eV from measured ones on average, and anion vacancies' 0.6 eV, and localised holes were up to 0.8 eV too deep; formation energies were 0.5 eV off for Schottky and Frenkel pairs, nearly all in halides, and a like calculation of neutral oxygen vacancies was 0.8 eV off."}, "notes": ["Charges from +2 to −2 were calculated, in a supercell of 72 atoms whose images lie 10.6 Å apart. There, at one mean-value k-point, away from Γ, VASP relaxed 16 defect structures with PBEsol, and then, with r²SCAN, the best at each charge that the defect held. A relaxation stops, often at its first step in the second functional, once it is predicted to gain under 4 meV more in the first or 8 meV in the second, and that gain is counted. One that runs out of steps may have up to 50 meV left. The size correction (after Kumagai and Oba) uses a static permittivity of 7.7 to 9.2 by axis.", "An electron that might trap itself beside it wasn't sought. Only the nearest neighbours are listed, so longer bonds may be left out. HSE06 often makes so wide a gap too narrow, by a few tenths of an eV or, in the widest, by over 2 eV, so levels may lie further from one edge or both than is given, and one just inside the true gap may be missed. The edges' error also passes into the formation energies of charged states, and of those with a shallow or localised carrier.", "The remaining notes are on the crystal's structure and ground state.", "The gap in r²SCAN is typically 20 to 30% too narrow, by our tests."], "caution": "Some of these results are doubtful; see the notes after them.", "values": {"host_band_gap_eV": 5.17, "stable_charges": [1, 0], "further_charges_may_be_stable": true, "transition_levels": [{"charges": "+1/0", "above_valence_band_eV": 1.06, "below_conduction_band_eV": 4.11, "kind": "hole localised at the defect"}], "formation_energy_with_fermi_level_at_valence_band_top_eV": {"+1": 8.54, "0": 9.61}, "formation_energy_with_fermi_level_in_mid_gap_eV": null, "growth_for_these_energies": {"chemical_potentials_from_elements_at_0_K_eV": {"S": -7.81, "O": -0.03}, "in_equilibrium_with": ["solid CaO from the Materials Project", "solid CaSO₄ from the Materials Project"]}, "unpaired_electrons": {"+1": 1, "0": 0}}, "structure": {"cell": {"a": 6.768, "b": 3.636, "c": 6.995, "beta": 118.15}, "sites": [["Ca", "4e", 0, 0.1422, 0.25], ["O", "8f", 0.2434, 0.1434, 0.0879]], "relaxed_in": "r²SCAN", "starting_structure": "a calculated one from the Open Quantum Materials Database"}, "ground_state": {"method": "r²SCAN", "program": "our DFT code", "energy_above_hull_meV_per_atom": 0, "magnetic_order": "none"}, "notes_on_the_results": {"notes": ["Aligned by the mean electrostatic potential, HSE06's valence-band top lies 0.82 eV below r²SCAN's, and its conduction-band bottom 0.77 eV above r²SCAN's, whose gap is 3.57 eV with the supercell's settings. Unless it is said below, a deep level stays put while those edges move, so its depth changes by that edge's shift.", "At the level (+1/0) the hole is localised on and around one S (one with 1 O neighbour). Its energy is taken from the orbital that it empties, in the distorted cell with that orbital filled, since r²SCAN would spread it out, and moves with the valence-band top from r²SCAN to HSE06.", "At a charge of 0, it has 1 O at 1.66 Å, where O had 1 O at 1.49 Å. At a charge of −1, with one unpaired electron and 91% of the atoms' spin on two O, it has 1 O at 1.68 Å, where O had 1 O at 1.49 Å. At a charge of −2, it has 1 O at 1.69 Å, where O had 1 O at 1.49 Å. At a charge of +1 the defect has the localised hole. 43% of its orbital is on one S, with 35% in all on two O nearby. The S's bond to O, of 1.66 Å, shortens by 0.08 Å.", "By these energies the crystal can't form from O₂ at 1000 K and 1 bar (−1.10 eV for O), so the growth that needs the least of that gas is taken, whether or not it is the best.", "The following capture's numbers are only for information, and aren't settled, since the energy of one of its two charges isn't. At a charge of −1 the defect can capture an electron from the conduction-band bottom, which frees 2.64 eV. The atoms then move, by 3.3 amu^½ Å in mass-weighted distance, and give 1.55 eV to phonons, so the emission peaks at 1.09 eV. Of that relaxation, 0.29 eV is the correction for the cell's size, mostly for the ions' polarisation beyond it. The motion and its forces are only those within the cell. By the forces that set off that motion, the phonons' mean energy is 57 meV, and so the Huang–Rhys factor is 27. That makes the band 0.70 eV wide at half its height in the cold, and 0.78 eV at 300 K. The two states' parabolas cross 0.19 eV up, which is the classical barrier to capture without light. Any error in HSE06's gap passes into these energies.", "At a charge of −1, but for the move of the conduction-band bottom to HSE06's, electrons are bound hardly more deeply than in the perfect crystal, if at all, and may lie on the host. So that charge isn't counted. By this method a hole also traps itself in the perfect crystal, by 0.79 eV, so no more than the rest of its depth binds it to the defect. Whether a charge more negative than 0 is stable isn't known, since that turns on an energy that this method can't give.", "These numbers aren't settled, and are only for information. With the Fermi level at the valence-band top, the formation energy came out at 11.93 eV at a charge of −1 and 14.46 eV at −2. Counted from the valence-band top, the runs put the level (0/−1) at 2.32 eV and the level (−1/−2) at 2.53 eV. In mid-gap the formation energy came out at 9.29 eV.", "Another form of this crystal is 4 meV per atom lower, so this one may be unstable to a distortion that this supercell can't hold."]}, "run_times": {"this_property": ["Our DFT code, r²SCAN single point (6 atoms, 128 k-points): 6 s on 4 vCPUs (AMD EPYC).", "Our DFT code, HSE06 single point with band energies (6 atoms, 64 k-points, bands at 2 k-points): 16 s on 16 vCPUs (AMD EPYC).", "Our DFT code, r²SCAN single point with band energies (6 atoms, 256 k-points, bands at 4 k-points): 6 s on 4 vCPUs (AMD EPYC).", "Our DFT code, r²SCAN DFPT Γ-point phonons, permittivity and Born charges with their ground state (6 atoms, 128 k-points, further k-points of its own for the field's response): 12 s on 16 vCPUs (AMD EPYC).", "pydefect, finite-size charge corrections, 34 runs: 2 to 5 s each on 4 vCPUs, summing to 1.8 min.", "Its runs, timed or not, include those on the perfect crystal, and any on an element, but not those behind its hull of competing phases."]}}